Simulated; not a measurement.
{"formula": "Ba3CrO5", "space_group": "I4/mcm", "property": "surface energy and band edges", "of": {"face": "(1 0 1)", "termination": "half a plane of O, with O at 0.13 Å and Ba at 1.11 Å beneath it as cut"}, "method": {"name": "r²SCAN+U (U = 1 eV on Cr) on a slab, with HSE06 for the band edges that are marked so", "program": "dft", "known_error": "Magnets with a gap are untested, and on ten faces of other crystals ionisation energies were on average 0.8 eV too low in r²SCAN and 0.4 eV off in HSE06, and up to 1.7 and 1.1 too low. No slab in those tests had a U."}, "notes": ["The slab was started in the crystal's magnetic order, and no other was tried at the face.", "The band edges are the crystal's own, and leave out the face's states in the gap.", "The moments are sizes, for each element's outermost atoms, however deep those lie. Each is within a sphere whose radius is about 0.4 of its atom's shortest bond, so a change in that bond at the face changes the value by that alone.", "The cut leaves half of one plane on each side, and a face that ends in a whole plane can have very different values.", "The cut breaks 25.9 Ba–O (2.65 to 3.03 Å) bonds per nm², for the two new faces together.", "In the slab's middle, the orbitals that have a U started from the crystal's own filling. Near its faces they went on from a thinner slab's, which had started from that too. The free atoms were slightly shaken. The outer ions' other fillings weren't searched, and one may lie lower.", "The slab is bare and stoichiometric. A learned potential (PET-OMat) chose its cut and starting positions, from which r²SCAN+U relaxed it, with its middle held. A reconstruction may have been missed.", "The remaining notes are on the crystal's structure and ground state.", "In our tests on oxides, the gap in r²SCAN with a U missed measured ones by 0.5 eV on average, and was about as often too wide as too narrow.", "r²SCAN+U can choose the wrong magnetic order, or give one to a crystal that really has none."], "caution": "Some of these results are doubtful; see the notes after them.", "structure": {"cell": {"a": 7.285, "c": 11.723}, "sites": [["Ba", "4a", 0, 0, 0.25], ["Ba", "8h", 0.18, 0.68, 0], ["Cr", "4b", 0, 0.5, 0.25], ["O", "4c", 0, 0, 0], ["O", "16l", 0.1357, 0.6357, 0.3424]], "relaxed_in": "r²SCAN+U (U = 1 eV on Cr)", "starting_structure": "a calculated one from the Materials Project", "slab": {"atoms": 108, "thickness_A": 18.6, "surface_cell": {"a": 7.8, "b": 12.92, "gamma": 94.5}}}, "values": {"surface_energy_J_per_m2": 0.68, "ionisation_energy_eV": 3.59, "electron_affinity_eV": 1.81, "ionisation_energy_hse06_eV": 4.64, "electron_affinity_hse06_eV": 1.42, "gap_at_face_eV": 1.38, "filled_surface_states_above_valence_top_eV": 0.4, "tensile_surface_stress_averaged_over_directions_N_per_m": 0.2, "outer_atoms_move_out_from_slab_middle_A": {"O": -0.48}, "moment_within_spheres_of_topmost_atoms_μB": {"Cr": 1.48}, "their_moment_within_spheres_in_the_crystal_μB": {"Cr": 1.49}}, "ground_state": {"method": "r²SCAN+U", "program": "dft", "energy_above_hull_meV_per_atom": 0, "magnetic_order": "antiferromagnetic"}, "notes_on_the_results": {"notes": ["In HSE06 the crystal and the slab may have their open shells in different states, so its band edges are less sure."]}, "run_times": {"this_property": ["The learned potential PET-OMat, first guess at the structure, which DFT may not use (18 atoms): 8 s on 4 vCPUs (AMD EPYC).", "The learned potential PET-OMat, screening and relaxations of candidate slabs, 3 runs (at most 96 atoms): from 90 s (1 face) to 8.5 min (12 faces) on 16 vCPUs (AMD EPYC), summing to 12 min.", "r²SCAN+U relaxation in a fixed cell, 10 runs (spin-polarised): from 28 s (18 atoms, 42 k-points, 5 steps) to 6.3 min (108 atoms, 6 k-points, cell with vacuum, 8 steps) on 16 vCPUs (AMD EPYC), summing to 27 min.", "r²SCAN+U single point, 11 runs (spin-polarised): from 15 s (18 atoms, 42 k-points) to 3.3 min (90 atoms, 12 k-points, cell with vacuum) on 16 vCPUs (AMD EPYC), summing to 15 min.", "r²SCAN+U single point, 2 runs (18 atoms, spin-polarised): 44 s (42 k-points) and 1.9 min (120 k-points) on 4 vCPUs (AMD EPYC).", "r²SCAN+U single point with band energies, 3 runs (bands at 17 k-points, spin-polarised, cell with vacuum): from 5.0 min (90 atoms, 6 k-points) to 8.5 min (108 atoms, 6 k-points) on 16 vCPUs (AMD EPYC), summing to 21 min.", "r²SCAN+U single point with band energies (18 atoms, 3×3×3 k-mesh, bands at 1 k-point, spin-polarised): 29 s on 4 vCPUs (AMD EPYC).", "HSE06 single point with band energies (18 atoms, 3×3×3 k-mesh, bands at 2 k-points, spin-polarised): 46 s on 16 vCPUs (AMD EPYC).", "HSE06 single point, 2 runs (spin-polarised, cell with vacuum): 25 min (72 atoms, 2 k-points) and 1.8 h (54 atoms, 6 k-points) on 32 vCPUs (AMD EPYC).", "HSE06 single point, unfinished (54 atoms, 4 k-points, spin-polarised, cell with vacuum): 13 h on 16 vCPUs (AMD EPYC).", "Together these used 292 vCPU-hours.", "These runs were for 3 cuts of its faces together."]}}